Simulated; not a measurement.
{"material": "amorphous Ni₅₅Mo₄₅", "nominal_atomic_percent": {"Mo": 45.0, "Ni": 55.0}, "how_its_cells_were_made": "The learned potential PET-MAD-S 1.6 cooled 6 melts of about 100 atoms (starting temperature 1800 to 2000 K) at 14 to 140 K/ps, with its pressure corrected to DFT's, to 45% of their starting temperature, and then to 300 K in a few ps. VASP, in r²SCAN at one k-point, without spin, then relaxed each glass's atoms and volume at 0 K. So fast a quench leaves more disorder than a real glass has, and the composition may really crystallise or unmix.", "cell": "Number 6 of 6. One cell's values scatter about the glass's.", "atoms_in_the_cell": {"Mo": 45, "Ni": 55}, "structure": {"method": "A learned potential's quench, relaxed in r²SCAN by VASP.", "cubic_cell_side_angstrom": 10.896, "positions_angstrom": {"Mo": [[10.04, 0.34, 6.58], [7.29, 5.66, 2.79], [1.35, 4.84, 1.37], [1.18, 2.03, 2.06], [5.11, 9.46, 1.56], [4.37, 7.42, 10.17], [5.38, 1.14, 1.52], [2.72, 8.35, 8.3], [2.72, 5.92, 7.78], [3.5, 1.68, 3.21], [5.78, 3.81, 0.7], [7.58, 2.46, 2.7], [2.67, 10.67, 1.63], [6.74, 3.76, 9.09], [3.29, 2.94, 0.84], [9.63, 9.32, 0.33], [9.56, 1.38, 1.03], [8.43, 5.81, 9.42], [6.34, 6.64, 8.21], [8.03, 4.19, 6.94], [6.16, 8.28, 4.11], [1.83, 6.42, 3.42], [1.8, 0.02, 4.48], [9.04, 0.22, 9.58], [0.13, 4.79, 8.43], [6.03, 1.99, 6.83], [2.52, 1.72, 9.58], [5.81, 10.46, 5.89], [5.08, 4.87, 6.87], [8.99, 6.54, 6.98], [6.82, 8.52, 10.51], [10.56, 7.41, 9.58], [0.52, 7.4, 1.18], [9.31, 3.17, 9.61], [0.22, 5.31, 5.91], [2.18, 3.44, 7.1], [8.94, 4.26, 4.34], [6.46, 0.03, 9.5], [10.48, 2.82, 6.3], [4.81, 5.72, 3.93], [8.59, 7.4, 4.44], [8.09, 1.56, 5.2], [4.02, 10.11, 10.23], [10.25, 1.59, 3.79], [4.64, 7.38, 6.15]], "Ni": [[0.66, 0.41, 10.67], [6.53, 3.77, 4.88], [0.14, 1.71, 8.59], [9.61, 8.84, 6.57], [6.43, 6.02, 0.01], [6.88, 6.04, 5.48], [4.12, 3.36, 5.2], [6.63, 10.66, 3.31], [4.28, 0.49, 8.04], [8.86, 10.64, 2.83], [4.28, 10.34, 3.97], [4.23, 2.97, 8.2], [0.06, 7.61, 4.86], [1.56, 9.07, 10.52], [10.16, 6.05, 2.98], [2.31, 7.64, 5.61], [7.58, 8.51, 2.11], [8.34, 1.82, 7.85], [10.4, 5.21, 10.88], [9.94, 3.69, 1.95], [10.78, 9.66, 8.66], [10.48, 9.97, 4.46], [9.94, 8.46, 2.72], [4.53, 5.02, 9.59], [3.42, 9.76, 6.32], [3.75, 5.5, 1.1], [5.29, 9.03, 8.1], [0.23, 10.47, 2.04], [8.42, 8.54, 8.72], [3.72, 1.17, 5.79], [5.0, 1.89, 10.05], [5.2, 3.54, 2.89], [3.75, 8.05, 3.62], [0.54, 7.36, 7.34], [0.54, 4.1, 3.73], [1.8, 2.5, 4.82], [7.47, 10.67, 0.93], [2.02, 6.48, 10.28], [2.96, 7.88, 1.35], [2.93, 4.15, 3.15], [1.56, 1.04, 6.73], [1.02, 9.51, 6.42], [8.14, 9.88, 4.99], [7.34, 2.0, 0.01], [5.39, 7.1, 1.86], [8.11, 4.32, 0.64], [1.5, 8.82, 3.22], [5.66, 1.6, 4.33], [8.8, 6.84, 0.89], [7.11, 8.29, 6.51], [2.3, 4.2, 9.66], [2.75, 5.26, 5.38], [7.74, 10.42, 7.37], [1.96, 10.58, 8.54], [0.56, 2.93, 10.74]]}}, "density": {"method": "The volume that VASP's r²SCAN gave after the learned potential's quench.", "known_error": "Against 31 measured amorphous metals it was 3% high on average, and its root-mean-square error in a change was 9%.", "g_per_cm3": 9.69}, "resistivity": {"method": "Calculated by the Kubo–Greenwood formula, in r²SCAN without spin, by our plane-wave PAW DFT code, at 500 eV on a shifted 3×3×3 mesh. The formula's delta function is broadened to a half-width of 0.1 eV at 1/e of its height. The conductivity is averaged over the axes. The structure is VASP's relaxed one, with no thermal motion, so the temperature enters only by the Fermi function. Spin–orbit coupling, localisation beyond the cell, and a real sample's impurities, voids and surfaces are left out.", "known_error": "It narrowly missed our bar on 93 measured amorphous metals with under 40% of Mn, Fe and Co. It was about 10% low on average, and the root-mean-square error of the logarithm was 26% (32% among films), against 53% for one constant. By a split made afterwards, the 71 that are based on transition metals give 21% against 28%, with 83% of clearly different pairs in the right order, where our bar is 85%. All ten that measure over 300 µΩ cm came out at 0.4 to 0.7 of that. Only one of the 93 held nitrogen, and none was a boride or phosphide of an early transition metal.", "at_300_k_microohm_cm": 115.0, "at_other_broadenings_microohm_cm": {"0.05 eV": 118.0, "0.2 eV": 114.0, "0.4 eV": 113.0}, "notes_on_the_results": {"cautions": ["Among the checked alloys that were calculated at 100 to 200 µΩ cm, one constant did as well as this method (22%), so a small difference from another such alloy may not be real."]}}, "density_of_states": {"method": "Our sums over the same levels, in r²SCAN without spin, by our plane-wave PAW DFT code, each broadened by exp(−x²/s²) with s = 0.15 eV, and counting both spins.", "known_error": "It wasn't checked against measurements. A measured Sommerfeld coefficient is larger than the bare one, by the electrons' coupling to vibrations and spins.", "at_the_fermi_level_per_ev_and_atom": 0.94}, "run_times": ["r²SCAN ground state and Kubo–Greenwood sums in our DFT code (100 atoms): 341 s on 16 vCPUs (Intel Xeon)."]}